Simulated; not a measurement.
{"fragment": "AlH2F", "formula": "AlH2F", "face": "γ-TiAl(110)", "about": "Part of a network of reactions for the thermal atomic layer deposition of TiAl on itself. The slab was cut from the crystal at rev-vdW-DF2's lattice (a = 2.808, c = 4.064 Å), and is 8.4 Å thick, with its lowest 57% of atoms held and Al outermost. Its indices are those of the usual four-atom cell, whose a is √2 times that one. In rev-vdW-DF2 it had the lowest surface energy, by only 1 to 3%, of 8 endings of 5 low-index faces that aren't polar, each in its smallest cell, at chemical potentials midway between those of the film's equilibria with its two neighbouring solids. In rev-vdW-DF2's tests of this slab with Cl, CO and an adatom, a finer k-mesh than the energies' moved an energy of adsorption by up to 0.02 eV (1.3%), a wider cell (where the site was the same) by 0.02 eV (1.4%), and more held layers by 0.09 eV (6.0%), where the percentages are of those energies' mean size. The film is taken to be this form of the crystal, though it may grow in another, or be amorphous. The clean slab has no moment in rev-vdW-DF2, but r²SCAN+rVV10 has a magnetic state that is 5 meV an atom lower, which isn't used.", "method": "Plane-wave PAW DFT. rev-vdW-DF2 made the structures and vibrations, from starts that learned potentials proposed, and r²SCAN+rVV10, optB88-vdW and RPBE are single points on those structures. optB88-vdW is close kin to rev-vdW-DF2, so their agreement shows little, and RPBE has no dispersion, so it binds large fragments too weakly. A star marks what is adsorbed. Each fragment is alone in its cell on a clean face, where a film that grows is crowded and rough. Energies are electronic, with no zero-point energy unless they say so. The slab is Al48Ti36, with its lowest 48 atoms held, in a cell of 1.37 nm² by 25 Å, with a dipole correction. Its k-mesh is 2×2 shifted for structures and 3×3 for energies, which are extrapolated from a Gaussian smearing of 0.2 eV. Each energy had a search for lower electronic states. rev-vdW-DF2's also tested for a magnet, and the other methods have spin only where it found one. Free molecules and solids were relaxed in rev-vdW-DF2 too, in cells and meshes of their own, and each method has one cutoff for them and the slab. Atoms count as bonded within 1.22 times the sum of their covalent radii plus 0.1 Å, and hollows of different stacking aren't told apart. Wavenumbers are with the slab held still, so by the reduced mass the stretch of a bond to one of its atoms is too low, by up to about half where that atom is much the lighter.", "search": "The learned potential PET-MAD relaxed 40 starts, which were made by docking it at random sites. It then tried 16 changes to the lowest. Another learned potential relaxed 96 more starts. DFT relaxed 6 of the proposed structures.", "known_errors": ["Against 9 binding energies of H, O and small molecules on Ru, Rh and Ir, derived from measurements, the mean absolute error was 0.33 eV (29% of the mean size) in rev-vdW-DF2, 0.49 (43%) in r²SCAN+rVV10, 0.33 (29%) in optB88-vdW and 0.29 (25%) in RPBE. In rev-vdW-DF2, all of them were too strong. RPBE's error is mostly that of NH₃ and two alkanes, which it binds too weakly or not at all. In rev-vdW-DF2, 7 differences between them of over 0.2 eV (0.61 on average) were 25% off, and 100% had the right sign. So rev-vdW-DF2 missed our pass mark (0.2 eV and 25%, with differences under 50% off and 85% right in sign). Trends between faces are barely tested. No measured case had a halogen, a precursor or a large ligand, or was on Mo or a compound.", "In all 26 whole reactions that were checked against tabulated enthalpies (of metal halides, carbonyls and RuO₄), all four methods put the way from the gaseous precursor to the film too far uphill, by a mean 1.6 to 1.9 eV a molecule (47% to 57% of the mean size). Their spread doesn't show this error, and how it's shared among the steps is unknown.", "A random 75 early fragments were searched again, about three times as hard and from another seed. In rev-vdW-DF2 that found a state over 0.1 eV lower (3% of a mean formation energy) in 6 of them, by at most 0.8 eV. The larger ones among them had had about 50 to 65 starts on PET-MAD, where later ones have 112."], "first_starts_that_became_something_else_on_PET-MAD": {"AlHF* + H*": 15, "AlF* + 2 H*": 4, "AlH2* + F*": 1}, "adsorption_energy_eV": {"reaction": "AlH2F(g) → AlH2F*", "rev-vdW-DF2": -1.99, "r²SCAN+rVV10": -2.28, "optB88-vdW": -1.92, "RPBE": -1.54, "range": "0.74 eV, 38% of their mean size (0.36 eV without RPBE)", "signs": "agree"}, "formation_energy_eV": {"reaction": "Al(solid) + HF(g) + 0.5 H2(g) → AlH2F*", "rev-vdW-DF2": -2.44, "r²SCAN+rVV10": -2.61, "optB88-vdW": -2.59, "RPBE": -1.96, "range": "0.65 eV, 27% of their mean size (0.17 eV without RPBE)", "signs": "agree"}, "desorption": {"about": "Whole, by detailed balance with an ideal gas, assuming that every collision sticks with no barrier, on 15 sites a nm². It may react sooner. The adsorbate's atoms vibrate harmonically on a rigid slab, with imaginary modes and those under 50 cm⁻¹ raised to that, which understates the entropy of what is loosely bound.", "°C": [200, 300, 400], "rev-vdW-DF2_zero_point_change_on_adsorbing_eV": 0.07, "free_energy_of_adsorption_at_10_Pa_eV": {"rev-vdW-DF2": [-0.71, -0.46, -0.2], "r²SCAN+rVV10": [-1.0, -0.74, -0.49], "optB88-vdW": [-0.63, -0.38, -0.13], "RPBE": [-0.26, -0.01, 0.25]}, "log10_rate_constant_per_s": {"rev-vdW-DF2": [-3.5, 0.0, 2.5], "r²SCAN+rVV10": [-6.5, -2.5, 0.3], "optB88-vdW": [-2.7, 0.7, 3.0], "RPBE": [1.3, 4.0, 5.8], "range": [7.8, 6.5, 5.5], "range_without_RPBE": [3.8, 3.2, 2.7]}}, "in_rev-vdW-DF2": {"bonded": "Al to 4 Al and 1 Ti; H to 1 Al and 2 Ti; H to 1 Al", "bonds_to_the_slab_Å": {"Al1–Ti(s)": [2.64], "Al1–Al(s)": [2.77, 2.79, 3.01, 3.04], "H3–Ti(s)": [1.84, 1.86], "H3–Al(s)": [1.85], "H4–Al(s)": [1.76]}, "own_bonds_Å": {"Al1–F2": 1.67, "Al1–H4": 1.82}, "bader_charge_e": -1.32, "bader_charges_e": {"Al1": 1.21, "F2": -0.89, "H3": -0.83, "H4": -0.82}, "work_function_eV": {"clean": 4.29, "with_it": 4.67}, "d_band_centre_of_the_bonded_atoms_when_clean_eV": 1.13, "largest_move_of_a_slab_atom_Å": 0.39, "wavenumbers_cm-1": "65 91 141 192 216 581 690 779 1039 1229 1330 1337", "poses_and_their_eV_above_it_on_the_structures_mesh": [["Al to 4 Al and 1 Ti; H to 1 Al and 2 Ti; H to 1 Al", 0.0], ["Al to 4 Al and 1 Ti; F to 1 Al; H to 1 Al", 0.12], ["Al to 2 Al and 2 Ti; F to 1 Al; H to 1 Ti", 0.12], ["Al to 3 Al and 1 Ti; F to 1 Al; H to 1 Al", 0.13], ["Al to 2 Al and 2 Ti; H to 1 Al and 1 Ti; H to 1 Al", 0.14], ["Al to 4 Al and 1 Ti; H to 1 Al (×2)", 0.23]], "structure_Å": "Al1 0.00 0.00 1.36; F2 -0.43 0.57 2.87; H3 0.32 -1.43 -0.18; H4 1.28 -1.21 1.82; Ti(s) -0.13 -0.03 -1.28; Al(s) 1.96 1.41 -0.04; Al(s) -2.31 1.35 -0.03; Al(s) 2.10 -1.45 0.28; Al(s) -2.33 -1.42 0.01; Ti(s) -0.12 -2.82 -1.34"}, "notes_on_the_results": {"doubts": ["It is 0.12 eV higher in rev-vdW-DF2 in the lowest pose found with no bond past the usual limit."]}, "run_times": ["a search for a fragment's poses with the learned potential PET-MAD (88 atoms): 183 s on 16 vCPUs (Intel Xeon).", "relaxations with a learned potential, and not DFT (88 atoms): 13 s on one shared H100.", "rev-vdW-DF2 relaxation of a slab, 7 runs (84 to 88 atoms): 24 to 280 s each on 16 vCPUs (AMD EPYC, Intel Xeon).", "rev-vdW-DF2 single point on a slab, with a search for lower electronic states, 3 runs (84 to 88 atoms): 22 to 390 s each on 16 vCPUs (AMD EPYC, Intel Xeon).", "r²SCAN+rVV10 single point on a slab, with a search for lower electronic states, 2 runs (84 to 88 atoms): 85 to 134 s each on 16 vCPUs (AMD EPYC).", "optB88-vdW single point on a slab, with a search for lower electronic states, 2 runs (84 to 88 atoms): 35 to 37 s each on 16 vCPUs (AMD EPYC).", "RPBE single point on a slab, with a search for lower electronic states, 2 runs (84 to 88 atoms): 26 to 36 s each on 16 vCPUs (AMD EPYC).", "rev-vdW-DF2 force constants of an adsorbate by finite differences in the DFT code (88 atoms): 268 s on 16 vCPUs (AMD EPYC)."]}